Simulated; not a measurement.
{"formula": "MgGa2Al6", "space_group": "C2/m", "property": "orbital make-up of the electronic states", "method": {"name": "r²SCAN, with Löwdin's projections of the states", "program": "our DFT code", "known_error": "In our tests on 61 crystals, our DFT code and VASP agreed within 0.05 eV on a centre and 1 point on a share nine times in ten, but another choice of orbitals often changes a share by 10 to 60% of itself, and typically moves a centre by 0.1 eV, or by 0.3 for an early metal's d and 0.7 for a metal's p."}, "notes": ["Our DFT code projects the states on free atoms' orbitals, made orthogonal by Löwdin's method, and our own script averages over energy, so counts and shares are approximate.", "A shell's centre is the mean energy of the middle 80% of its filled states, over all its element's atoms, and its marks are the means around their 10% and 90% points. Its count includes its share of the bonds, so a formally empty shell has one too.", "Energies are from the Fermi level, and states are counted down to −17 eV. A shell may have gaps between its marks, so its centre is a mean and needn't be a level. Weight in a distant band can pull a mark far out, and the centre too.", "Densities of states are of both spins, and are converged to about 5%, except beside narrow peaks and in dips. Those at the Fermi level are averaged over about 0.1 eV, so beside a steep edge they take in its tail.", "The rest of the states lies in shells that aren't named, such as most elements' outer s, or in no orbital, as between the atoms. Most metals' empty p shells aren't projected on, so their neighbours' counts and shares take in part of that weight."], "values": {"filled_shells": {"Ga 4s": {"electrons_per_atom": 1.2, "centre_eV": -5.79, "lower_mark_eV": -10.1, "upper_mark_eV": -1.2}, "Ga 4p": {"electrons_per_atom": 2.2, "centre_eV": -4.04, "lower_mark_eV": -8.5, "upper_mark_eV": -0.8}, "Al 3p": {"electrons_per_atom": 2.1, "centre_eV": -4.46, "lower_mark_eV": -9.1, "upper_mark_eV": -0.9}}, "states_at_the_fermi_level_per_eV_per_atom": 0.35, "mean_states_per_eV_per_atom_in_ranges_from_the_fermi_level": {"−1.5 to 0 eV": 0.34, "−0.3 to 0 eV": 0.34, "0 to 0.3 eV": 0.37, "0 to 1.5 eV": 0.38}, "shares_at_the_fermi_level_percent": {"Al 3p": 46, "Ga 4p": 17, "Ga 4s": 7, "the rest": 31}, "states_at_the_fermi_level_per_eV_per_atom_of_its_element": {"Ga 4s": 0.1, "Ga 4p": 0.27, "Al 3p": 0.24}}, "structure": {"cell": {"a": 12.369, "b": 4.033, "c": 6.378, "beta": 109.34}, "sites": [["Mg", "2a", 0, 0, 0], ["Ga", "4i", 0.4422, 0, 0.6685], ["Al", "4i", 0.1123, 0, 0.6587], ["Al", "4i", 0.2263, 0, 0.3347], ["Al", "4i", 0.3277, 0, 0.9992]], "relaxed_in": "r²SCAN", "starting_structure": "a calculated one from the Alexandria database"}, "ground_state": {"method": "r²SCAN", "program": "our DFT code", "energy_above_hull_meV_per_atom": 79, "magnetic_order": "none"}, "notes_on_the_results": {"notes": ["Within 1.5 eV of the Fermi level the density of states, per eV and atom and averaged over about 0.1 eV, is highest (0.41) at the upper end of that range. Within 1.5 eV of the Fermi level it is lowest (0.32) at −1.30 eV."]}, "run_times": {"this_property": ["Our DFT code, r²SCAN single point with density of states (9 atoms, 486 k-points, 3,179-point k-mesh for the density of states): 28 s on 16 vCPUs (AMD EPYC)."]}}